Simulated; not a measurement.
{"step": "CuCl* → Cu* + Cl*", "covered_by": "C2H5*, 9 in the cell, or 6.2 a nm²", "face": "θ-CuAl₂(001)", "about": "Part of a network of reactions for the thermal atomic layer deposition of CuAl2 on itself. The slab was cut from the crystal at rev-vdW-DF2's lattice (a = 6.044, c = 4.870 Å), and is 7.1 Å thick, with its lowest 55% of atoms held and Al outermost. In rev-vdW-DF2 it had the lowest surface energy of 29 endings of 9 low-index faces that aren't polar, each in its smallest cell, at chemical potentials midway between those of the film's equilibria with its two neighbouring solids. In rev-vdW-DF2's tests of this slab with Cl, CO and an adatom, a finer k-mesh than the energies' moved an energy of adsorption by up to 0.07 eV (5.8%), a wider cell (where the site was the same) by 0.02 eV (1.8%), and more held layers by 0.10 eV (8.0%), where the percentages are of those energies' mean size. The film is taken to be this form of the crystal, though it may grow in another, or be amorphous.", "method": "Plane-wave PAW DFT in our DFT code. rev-vdW-DF2 made the structures and vibrations, from starts that learned potentials proposed, and r²SCAN+rVV10, optB88-vdW and RPBE are single points on those structures. optB88-vdW is close kin to rev-vdW-DF2, so their agreement shows little. RPBE has no dispersion, so it binds large fragments too weakly, to the slab and to each other. A star marks what is adsorbed. Energies are electronic, with no zero-point energy unless they say so. PET-MAD ran with D3 dispersion. The slab is Al64Cu24, with its lowest 48 atoms held, in a cell of 1.46 nm² by 25 Å, with a dipole correction. Its k-mesh is 3×3 for structures and 3×3 for energies, which are extrapolated from a Gaussian smearing of 0.2 eV. Each energy had a search for lower electronic states. rev-vdW-DF2's also tested for a magnet, and the other methods have spin only where it found one. In a bond or a structure the slab's atoms are marked (s) and the layer's (l), and z is from the slab's highest atom under the layer alone. Atoms count as bonded within 1.22 times the sum of their covalent radii plus 0.1 Å, and hollows of different stacking aren't told apart. Wavenumbers are with the slab held still, so by the reduced mass the stretch of a bond to one of its atoms is too low, by up to about half where that atom is much the lighter. The layer is held still too, so the stretch of a heavy atom's bond to one of its light atoms can be several times too low. The layer's copies are spectators, and whatever the equation names is added to them. Every structure has that same count, which stay whole on the slab but are arranged anew, and its energy is taken against the layer alone, as its own search arranged it, which needn't be the lowest way. What is added can squeeze the spectators into the rest of a small cell, which can cost more than on a wide face at this coverage. Only a metal atom that is added, bare or in a complex, may bond to spectators, and not if one of its ligands is their like. Any other bond to one counts as another species, and so as another step. Whether such a layer would form, or last at a process's temperature, isn't tested here. Each reactant and product is at its lowest found, in a cell of its own with the whole layer. But CuCl* was sought by landing the free molecule, so a lower form may lie behind a barrier. A path may pass through such a form, and the values still count from the given one.", "the_layer_alone_in_rev-vdW-DF2": {"copies_by_their_bonds": {"C to 1 Al": 9}, "it_rebuilds_the_face": "It moves atoms of the slab by up to about 0.8 Å."}, "search": "The learned potential PET-MAD began 18 scans and 40 guesses with the bonds half made, tried tops in 64 further arrangements of the spectators, and refined the lowest. DFT tried 3 of its lowest paths, and a lower one may exist. Moves between sites, of the spectators too, are taken to be faster than the step.", "known_errors": ["Against 15 barriers of small molecules on Ru, Rh, Ir and NiAl, derived from measurements (three are those of functionals that match molecular beams, one of them RPBE), the mean absolute error was 0.41 eV (46% of the mean size) in rev-vdW-DF2, 0.50 (55%) in r²SCAN+rVV10, 0.35 (39%) in optB88-vdW and 0.16 (18%) in RPBE. On average rev-vdW-DF2 put the 7 from the gas 0.56 eV (77%) too low, the 5 splittings on the surface 0.29 eV (31%) too low and the 3 recombinations 0.28 eV (22%) too high. In rev-vdW-DF2, 29 differences between them of over 0.2 eV (0.87 on average) were 58% off, and 86% had the right sign. So rev-vdW-DF2 missed our pass mark (0.2 eV and 25%, with differences under 50% off and 85% right in sign). RPBE met it. Trends between faces are barely tested. No measured case had a halogen, a precursor or a large ligand, or was on Mo or a silicide.", "In all 26 whole reactions that were checked against tabulated enthalpies (of metal halides, carbonyls and RuO₄), all four methods put the way from the gaseous precursor to the film too far uphill, by a mean 1.6 to 1.9 eV a molecule (47% to 57% of the mean size). Their spread doesn't show this error, and how it's shared among the steps is unknown.", "That check is of clean faces. Among spectators only two values were checked, water's binding among O on Ru and CO's barrier to burning among O on Rh (with 0.44 of a layer, against the measured 0.5), and the mean absolute error was 0.18 eV (20% of the mean size) in rev-vdW-DF2, 0.33 (37%) in r²SCAN+rVV10, 0.18 (21%) in optB88-vdW and 0.27 (30%) in RPBE. These are too few for a pass.", "A lower arrangement may exist. A fragment that is no step's reactant has seldom had such a start.", "Of 161 random states and tops on covered faces, a search twice as long from another seed found one lower by over 0.1 eV for 29 (18%), by 1.12 eV at most, and only a higher one for 25. It found one for 1 of the 2 that had none.", "In 14 random cases with no spin in the narrower cells, VASP's r²SCAN+rVV10 gave the saddles' heights over their two ends within 0.008 eV of this program's on average (1.0% of their mean size), and 0.04 eV at worst."], "outcome": "The top is a saddle that was converged on DFT's forces, with a negative curvature along its mode. DFT relaxations from its two sides gave the structures before and after it. Those could stop at 0.05 eV/Å, so either may be a shelf and no true minimum.", "top_above_the_reactants_eV": {"covered": {"r²SCAN+rVV10": 0.54, "optB88-vdW": 0.53, "RPBE": 0.72}}, "top_above_the_free_molecule_eV": {"covered": {"r²SCAN+rVV10": -2.47, "optB88-vdW": -1.97, "RPBE": -0.74, "signs": "agree"}}, "top_above_the_products_eV": {"covered": {"r²SCAN+rVV10": 1.47, "optB88-vdW": 1.31, "RPBE": 1.19}}, "reaction_energy_eV": {"covered": {"rev-vdW-DF2": -0.65, "r²SCAN+rVV10": -0.94, "optB88-vdW": -0.78, "RPBE": -0.47, "range": "0.47 eV, 66% of their mean size (0.29 eV without RPBE)", "signs": "agree"}, "clean": {"rev-vdW-DF2": 0.01, "r²SCAN+rVV10": -0.06, "optB88-vdW": -0.05, "RPBE": 0.04}}, "rates": {"about": "By transition-state theory, at kT/h over the highest in free energy of the top and the two sides, with no tunnelling, diffusion or count of equivalent paths. Where two fragments meet, a constant is per site, and is to be multiplied by both coverages. The adsorbate's atoms vibrate harmonically on a rigid slab, with imaginary modes and those under 50 cm⁻¹ raised to that, which understates the entropy of what is loosely bound. They leave out the layer's own vibrations and the entropy of its arrangements.", "°C": [200, 300, 400], "forward": {"rev-vdW-DF2_zero_point_change_to_the_top_eV": -0.01, "rev-vdW-DF2_prefactor_over_the_top_at_300_°C_per_s": "4.3e+12", "log10_rate_constant_per_s": {"rev-vdW-DF2": [6.6, 7.6, 8.4], "r²SCAN+rVV10": [7.0, 8.0, 8.7], "optB88-vdW": [7.1, 8.1, 8.8], "RPBE": [5.1, 6.4, 7.4], "range": [2.0, 1.7, 1.4], "range_without_RPBE": [0.5, 0.5, 0.4]}}, "backward": {"rev-vdW-DF2_zero_point_change_to_the_top_eV": -0.01, "rev-vdW-DF2_prefactor_over_the_top_at_300_°C_per_s": "4.7e+12", "log10_rate_constant_per_s": {"rev-vdW-DF2": [-0.4, 1.9, 3.5], "r²SCAN+rVV10": [-2.9, -0.2, 1.7], "optB88-vdW": [-1.2, 1.3, 3.0], "RPBE": [0.1, 2.3, 3.9], "range": [3.0, 2.5, 2.2], "range_without_RPBE": [2.5, 2.1, 1.8]}}, "from_the_gas": {"about": "Of an ideal gas that is trapped at every collision, and then either leaves or takes this step, on 15 sites a nm². It assumes a free way to where the path begins, which may be a ready hole in the layer, so the real chance may be orders of magnitude lower.", "collisions_per_site_and_s_at_10_Pa": [8100.0, 7400.0, 6800.0], "log10_chance_per_collision_if_the_way_in_is_free": {"rev-vdW-DF2": [0.0, 0.0, 0.0], "r²SCAN+rVV10": [0.0, 0.0, 0.0], "optB88-vdW": [0.0, 0.0, 0.0], "RPBE": [0.0, 0.0, 0.0], "range": [0.0, 0.0, 0.0], "range_without_RPBE": [0.0, 0.0, 0.0]}}}, "in_rev-vdW-DF2": {"apart": {"CuCl*": "Cu to 4 Al and 1 Cu; Cl to 1 Al; Cu to a spectator's C", "Cu*": "Cu to 7 Al and 2 Cu", "Cl*": "Cl to 2 Al"}, "along_the_path": {"before": {"parting_Cu1–Cl2_Å": 2.35, "bonded": "Cu to 4 Al and 1 Cu; Cl to 1 Al; Cu to a spectator's C"}, "top": {"eV_against_the_top_on_the_structures_mesh": 0.0, "parting_Cu1–Cl2_Å": 3.23, "bonded": "Cu to 2 Al and 1 Cu; Cl to 1 Al; Cu to a spectator's C"}, "after": {"eV_against_the_top_on_the_structures_mesh": -1.12, "parting_Cu1–Cl2_Å": 5.29, "bonded": "Cu to 6 Al; Cl to 1 Al"}}, "at_the_top": {"bonds_to_the_slab_Å": {"Cu1–Al(s)": [2.32, 2.41], "Cu1–Cu(s)": [2.51], "Cl2–Al(s)": [2.2]}, "bader_charge_e": -1.08, "bader_charges_e": {"Cu1": -0.28, "Cl2": -0.8}, "work_function_eV": {"the_layer_alone": 4.26, "with_it": 4.25}, "wavenumbers_cm-1": "37i 107 120 154 193 274", "to_the_nearest_spectators_Å": ["Cu1–C(l) 2.15", "Cu1–H(l) 2.11", "Cl2–H(l) 2.75"], "structure_Å": "Cu1 0.00 0.00 0.38; Cl2 -0.24 2.88 1.82; Cu(s) 0.63 1.47 -1.56; Al(s) -1.97 0.82 -0.75; Al(s) 2.21 -0.21 -0.29; Al(s) -0.33 3.45 -0.30; C(l) 1.56 -0.60 1.72; H(l) -0.94 -1.20 1.83; H(l) -1.95 5.03 1.92"}}, "notes": ["On the clean face's lowest proposed path DFT found no saddle, as it only falls towards the products, so there is no top to compare."], "doubts": ["The barrier to getting through the layer from the gas has no estimate here, and may be what limits this step.", "Some of these results are doubtful; see the notes after them."], "notes_on_the_results": {"doubts": ["CuCl*, with the layer, moves an atom of the slab by about 0.83 Å, so it doesn't simply lie on the face as that was cut.", "In rev-vdW-DF2 2 of 7 starts of CuCl* on the clean face didn't stay as they were. The lowest of those became Cu* + Cl*, 0.13 eV below the given state, which may be short-lived.", "Cu*, with the layer, moves an atom of the slab by about 1.55 Å, so it doesn't simply lie on the face as that was cut.", "Cu* has an atom of Cu sunk below the slab's outer ones, and lies 0.25 eV in rev-vdW-DF2 under its lowest pose without that. Sites under a face weren't sought, so another face's or fragment's may have been missed.", "Cu* on the clean face moves distant atoms of the slab by up to 0.63 Å, so its energy may include a change of the face itself.", "Cl*, with the layer, moves an atom of the slab by about 1.05 Å, so it doesn't simply lie on the face as that was cut.", "The top, with the layer, moves an atom of the slab by about 0.89 Å, so it doesn't simply lie on the face as that was cut."]}, "run_times": ["a search for a fragment's layers with the learned potential PET-MAD (200 atoms): 8,650 s on 16 vCPUs (AMD EPYC).", "anneals by molecular dynamics, and relaxations with a learned potential, and not DFT (151 atoms): 154 s on one shared H100.", "relaxations with a learned potential, and not DFT (151 atoms): 1 s on one shared H100.", "rev-vdW-DF2 relaxation of a slab in our DFT code, 5 runs (151 atoms): 136 to 589 s each on 16 vCPUs (AMD EPYC, Intel Xeon).", "rev-vdW-DF2 single point on a slab in our DFT code, with a search for lower electronic states, 3 runs (151 to 153 atoms): 60 to 400 s each on 16 vCPUs (AMD EPYC).", "a search for a fragment's poses with the learned potential PET-MAD (90 atoms): 260 s on 16 vCPUs (AMD EPYC).", "a search for a step's saddles with the learned potential PET-MAD, 2 runs (90 to 153 atoms): 930 to 2,576 s each on 16 vCPUs (AMD EPYC).", "a search for a fragment's poses among spectators with the learned potential PET-MAD (153 atoms): 2,545 s on 16 vCPUs (AMD EPYC).", "rev-vdW-DF2 search for a saddle and its ends in our DFT code, with the learned potential PET-MAD choosing the steps (153 atoms): 1,508 s on 32 vCPUs (AMD EPYC).", "r²SCAN+rVV10 single point on a slab in our DFT code, with a search for lower electronic states, 2 runs (151 to 153 atoms): 179 to 255 s each on 16 vCPUs (AMD EPYC, Intel Xeon).", "optB88-vdW single point on a slab in our DFT code, with a search for lower electronic states, 2 runs (151 to 153 atoms): 71 to 121 s each on 16 vCPUs (AMD EPYC, Intel Xeon).", "RPBE single point on a slab in our DFT code, with a search for lower electronic states, 2 runs (151 to 153 atoms): 45 to 95 s each on 16 vCPUs (AMD EPYC, Intel Xeon).", "rev-vdW-DF2 force constants of an adsorbate by finite differences in our DFT code (153 atoms): 387 s on 16 vCPUs (AMD EPYC)."]}